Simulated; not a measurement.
{"formula": "Mn", "space_group": "Im-3m", "property": "a calculation that gave no result", "of": {"calculation": "magnetocrystalline anisotropy", "settings": {"functional": "r2SCAN", "self-consistent": false}}, "method": {"name": "magnetocrystalline anisotropy, for the crystal as relaxed in r²SCAN", "program": "dft"}, "notes": ["The remaining notes are on the crystal's structure and ground state.", "r²SCAN can give a metal moments that are too large, or that the real one lacks, and can choose the wrong order.", "r²SCAN's large moments on Mn made several metals' volumes over 5% too large in our tests."], "structure": {"cell": {"a": 3.102}, "sites": [["Mn", "2a", 0, 0, 0]], "relaxed_in": "r²SCAN", "starting_structure": "a calculated one from the Alexandria database"}, "ground_state": {"method": "r²SCAN", "program": "dft", "energy_above_hull_meV_per_atom": 0, "magnetic_order": "antiferromagnetic"}, "notes_on_the_results": {"notes": ["It gave no orbital moments. Spin–orbit coupling is added to the collinear state by second variation. In r²SCAN the spin moments within atomic spheres are Mn ±3.83 μB. The crystal and its order are cubic, so to second order in the coupling no direction is favoured. The fourth-order constant that is left isn't calculated. In a metal it is usually some hundredths of a MJ/m³, but can be much more where an atom has a large orbital moment. Orbital moments within atomic spheres are all under 0.002 μB. The finest k-mesh has 1,372 points, with 31 empty bands and a smearing of 0.1 eV.", "The remaining notes are on the crystal's structure and ground state.", "The crystal's relaxation began in space group I4/mmm with 1 atom in the primitive cell, and ended within 0.03 Å of the higher symmetry of space group Im-3m."]}, "run_times": {"this_calculation": ["r²SCAN single point with force-theorem magnetic anisotropy (2 atoms, 1,372 k-points, spin-polarised): 5 s on 4 vCPUs (Intel Xeon)."]}}